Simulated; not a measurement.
{"formula": "V4Mo5", "space_group": "C2/m", "property": "relaxed structure and formation energy", "method": {"name": "r²SCAN", "program": "dft", "known_error": "On alloys and other crystals with few anions or none in our tests, it missed measured formation enthalpies by 0.05 eV per atom and volumes by 1.5% on average. Its competing phases and elements may have used one too. Put on one zero, their energies agreed within 0.13 meV per atom in nine of ten, but about one magnetic run in fifty ended in another state."}, "notes": ["A learned potential took the relaxation's first steps, and DFT finished it. No distortion of lower symmetry was looked for, except any that an order of spins or orbitals brings, so the crystal may be unstable against one.", "The hull is built from a list of measured and predicted phases of these elements, in the same method. Most of those were relaxed by a learned potential and then loosely by DFT, which in a few left the potential's cell as it was.", "In our tests the cohesive energies of 22 transition metals missed by 0.4 eV per atom on average, and a compound carries its elements' errors in proportion.", "The states at the Fermi level are averaged over about 0.1 eV.", "A label such as V1 counts that element's sites, in the structure's order.", "The formation energy is relative to bcc V and bcc Mo.", "Our list of phases has no other structure of this formula, so none was compared."], "values": {"formation_energy_eV_per_atom": -0.135, "energy_above_hull_meV_per_atom": 0, "cohesive_energy_eV_per_atom": 5.34, "band_gap_eV": 0.0, "states_at_fermi_level_per_eV_per_atom": 0.57, "unenhanced_sommerfeld_coefficient_mJ_per_K2_per_mol_of_atoms": 1.34, "density_g_per_cm3": 8.7, "volume_Å3_per_atom": 14.49, "magnetic_order": "none", "dimensions_of_bonding": 3, "is_polar": false, "nearest_neighbours_Å": {"V–Mo": 2.63, "Mo–Mo": 2.64}, "neighbours": {"V1": "9 Mo (6 at 2.63 to 2.66 and 3 at 3.08 to 3.09 Å) and 5 V at 2.67 to 3.05 Å", "V2": "9 Mo (7 at 2.64 to 2.68 and 2 at 3.08 Å) and 5 V at 2.74 to 3.08 Å", "Mo1": "6 V at 2.65 Å and 8 Mo (2 at 2.68 and 6 at 3.08 Å)", "Mo2": "8 V (6 at 2.63 to 2.66 and 2 at 3.08 Å) and 6 Mo (2 at 2.65 to 2.67 and 4 at 3.07 to 3.08 Å)", "Mo3": "7 Mo (4 at 2.64 to 2.68 and 3 at 3.07 to 3.08 Å) and 7 V (4 at 2.66 to 2.68 and 3 at 3.08 to 3.09 Å)"}, "lowest_mixture_of_other_formulas": [{"formula": "V2Mo3", "space_group": "R-3m", "share_of_atoms": 0.556, "formation_energy_eV_per_atom": -0.137, "structure_is_from": "Alexandria"}, {"formula": "VMo", "space_group": "Pm-3m", "share_of_atoms": 0.444, "formation_energy_eV_per_atom": -0.13, "structure_is_from": "OQMD"}], "energy_above_that_mixture_meV_per_atom": -1}, "structure": {"cell": {"a": 9.31, "b": 4.312, "c": 8.012, "beta": 125.81}, "sites": [["V", "4i", 0.3315, 0, 0.3356], ["V", "4i", 0.4416, 0, 0.7764], ["Mo", "2a", 0, 0, 0], ["Mo", "4i", 0.1106, 0, 0.4449], ["Mo", "4i", 0.2215, 0, 0.8893]], "relaxed_in": "r²SCAN", "before_relaxation": {"source": "a calculated one from the Open Quantum Materials Database", "space_group": "C2/m", "cell": {"a": 9.3, "b": 4.326, "c": 8.013, "beta": 125.46}, "sites": [["V", "4i", 0.3319, 0, 0.3357], ["V", "4i", 0.4422, 0, 0.7765], ["Mo", "2a", 0, 0, 0], ["Mo", "4i", 0.1111, 0, 0.4451], ["Mo", "4i", 0.2219, 0, 0.8889]]}}, "notes_on_the_results": {"notes": ["The relaxed crystal is itself among the listed phases, one from OQMD.", "No lower state came from starting with parallel or opposed spins."]}, "run_times": {"relaxation_and_ground_state": ["The learned potential PET-OMat, first guess at the structure, which DFT may not use (9 atoms): 8 s on 4 vCPUs (AMD EPYC).", "r²SCAN single point, 2 runs (9 atoms): 13 s (72 k-points, spin-polarised) and 13 s (256 k-points, light settings) on 4 vCPUs (AMD EPYC).", "r²SCAN single point, 9 runs: from 6 s (9 atoms, 256 k-points, spin-polarised, light settings) to 16 s (18 atoms, 128 k-points, spin-polarised, light settings) on 16 vCPUs (AMD EPYC), summing to 1.7 min.", "r²SCAN relaxation, 2 runs (9 atoms, 6 steps): 12 s (324 k-points) and 20 s (768 k-points) on 16 vCPUs (AMD EPYC).", "r²SCAN single point with band energies (9 atoms, 324 k-points, bands at 436 k-points): 15 s on 16 vCPUs (AMD EPYC).", "Together these used 41 vCPU-minutes."]}}